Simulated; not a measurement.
{"material": "amorphous Ga₄₀In₃₁Hf₂₉ oxide", "nominal_atomic_percent": {"Ga": 15.12, "Hf": 10.96, "In": 11.72, "O": 62.19}, "how_its_cells_were_made": "The learned potential PET-MAD-S 1.6 cooled 6 melts of about 100 atoms (starting temperature 3700 to 4500 K) at 82 to 98 K/ps, with its pressure corrected to DFT's, to 45% of their starting temperature, and then to 300 K in a few ps. VASP, in r²SCAN+rVV10 without spin, then relaxed each glass's atoms and volume at 0 K. Springs kept the hot anions from pairing. So fast a quench leaves more disorder than a real glass has, and the composition may really crystallise or unmix.", "cell": "Number 1 of 6. One cell's values scatter about the glass's.", "atoms_in_the_cell": {"Ga": 15, "Hf": 11, "In": 11, "O": 61}, "structure": {"method": "A learned potential's quench, last relaxed in r²SCAN+rVV10 by our DFT code.", "cubic_cell_side_angstrom": 10.708, "positions_angstrom": {"Ga": [[5.86, 3.09, 8.92], [0.85, 4.69, 7.07], [10.33, 9.46, 3.06], [3.18, 2.65, 7.54], [6.08, 10.19, 3.02], [8.02, 3.44, 0.57], [2.73, 9.56, 2.64], [5.24, 1.92, 2.07], [6.09, 10.4, 8.5], [5.6, 5.29, 0.95], [1.03, 0.67, 8.17], [10.44, 4.18, 3.96], [4.29, 8.36, 0.35], [1.01, 9.94, 0.27], [4.96, 7.65, 3.64]], "Hf": [[8.27, 10.6, 0.66], [10.05, 5.89, 9.24], [0.27, 9.47, 6.08], [6.2, 7.21, 8.83], [1.96, 2.16, 2.01], [1.86, 5.84, 1.05], [2.08, 6.96, 5.03], [9.49, 6.86, 4.62], [8.73, 7.02, 1.24], [0.17, 2.91, 10.16], [7.35, 4.54, 3.46]], "In": [[5.85, 1.67, 5.34], [8.61, 1.36, 8.28], [7.83, 4.47, 6.53], [3.97, 4.79, 3.31], [3.62, 0.56, 10.07], [9.15, 1.54, 3.72], [2.3, 7.83, 8.46], [9.11, 8.82, 8.77], [2.26, 1.68, 4.98], [4.39, 5.56, 6.93], [7.51, 9.53, 5.77]], "O": [[9.9, 10.38, 7.62], [0.95, 4.6, 9.1], [6.5, 0.6, 1.5], [3.74, 1.9, 1.02], [1.4, 0.42, 6.4], [5.67, 3.65, 2.47], [0.96, 1.2, 0.47], [6.98, 8.71, 7.76], [6.45, 5.63, 7.68], [7.49, 5.43, 1.4], [4.05, 6.15, 4.99], [5.51, 6.91, 10.69], [1.0, 9.03, 1.94], [0.39, 5.51, 5.14], [1.78, 9.95, 9.17], [3.0, 9.87, 0.78], [6.79, 0.47, 6.89], [5.65, 6.09, 2.94], [8.29, 6.97, 9.66], [0.41, 2.56, 3.52], [1.81, 3.27, 6.44], [9.5, 0.18, 2.17], [8.89, 1.87, 10.54], [9.43, 5.45, 3.03], [7.74, 5.96, 4.99], [7.4, 2.97, 7.92], [3.02, 3.04, 3.54], [8.92, 3.44, 4.85], [9.37, 4.29, 10.34], [10.6, 6.54, 0.5], [4.9, 8.85, 2.1], [3.98, 1.65, 6.23], [6.27, 3.7, 5.12], [9.7, 5.08, 7.37], [9.96, 9.65, 10.5], [0.49, 8.13, 4.45], [7.71, 8.71, 0.97], [2.68, 7.35, 10.57], [7.41, 0.44, 4.29], [4.37, 3.89, 8.15], [8.23, 3.0, 2.37], [4.91, 0.86, 3.58], [3.22, 8.35, 3.94], [1.98, 8.45, 6.46], [4.34, 7.3, 8.07], [9.15, 8.29, 6.08], [1.22, 3.84, 1.03], [6.18, 8.83, 4.35], [10.16, 10.53, 4.6], [7.72, 10.52, 9.37], [2.23, 5.96, 6.96], [5.26, 1.33, 9.04], [10.54, 2.1, 8.34], [2.04, 6.03, 3.0], [3.75, 5.09, 1.14], [0.14, 7.57, 8.44], [9.08, 8.02, 3.03], [6.31, 3.78, 10.55], [2.09, 0.48, 3.23], [4.9, 9.45, 9.6], [2.35, 1.84, 8.95]]}}, "density": {"method": "The volume that VASP's r²SCAN+rVV10 gave after the learned potential's quench.", "known_error": "It was 4% from the measured density (root mean square) in 45 oxide glasses and dense films.", "g_per_cm3": 7.1}, "thermal_conductivity": {"method": "Calculated by the harmonic theory of Allen and Feldman, in r²SCAN+rVV10 without spin, by our plane-wave PAW DFT code. That relaxed the cell's atoms again at its volume, to 0.003 eV/Å, and found its force constants by perturbation theory, at 500 eV and Γ. They were interpolated to 4×4×4 wavevectors, with the long-ranged forces of the Born charges. A mode's diffusivity sums its couplings to the others by the heat flux, and we gave that sum's delta function a Gaussian's standard deviation of 1.1 meV, which is four spacings of the lower half of the modes. The modes have Bose–Einstein statistics, and the structure is frozen at every temperature. Anharmonicity, the long free paths of sound waves, any electrons' heat and a film's interfaces are left out.", "known_error": "It usually reads low, and it failed its check on films. For about 55 bulk oxide glasses at room temperature, it gave a median 0.8 of the measured value, and 0.65 to 1.1 for eight in ten. About a quarter of those were measured as diffusivities, which we multiplied by our own heat capacities. For 19 oxide and nitride films the median was 0.8 too, but that range was 0.5 to 1.6, and it predicted the changes between one laboratory's films no better than assuming none. In–Zn and In–Ga–Zn oxides read 0.45 to 0.75, and no oxide of Hf or Zr could be checked. Other temperatures are nearly unchecked, and the cold values can be much lower still, as Si₃N₄'s was at 100 K.", "at_300_k_w_per_m_k": 0.813, "along_x_y_and_z_at_300_k_w_per_m_k": [0.8, 0.833, 0.807], "by_temperature_w_per_m_k": {"100 K": 0.428, "150 K": 0.577, "200 K": 0.683, "250 K": 0.759, "300 K": 0.813, "400 K": 0.88, "500 K": 0.917, "600 K": 0.939}}, "dielectric_response": {"method": "Perturbation theory in r²SCAN+rVV10 by our DFT code, on a shifted 2×2×2 mesh, with the ions' part from the harmonic modes at Γ. One soft mode can dominate that part in a cell.", "known_error": "These weren't themselves checked against measurements. In 356 oxide cells both constants were a median 2% above those of a method in VASP, whose static constant erred by about 25% against measured oxides. That one was 1.6 to 1.8 times too high for five of nine films with much La or Zr, and only 0.4 to 0.6 of the four highest measured constants, those of Nb₂O₅, SrTa₂O₆, LaLuO₃ and a bismuth borate.", "electronic_dielectric_constant": 4.0, "static_dielectric_constant": 15.6, "mean_born_charges_e": {"Ga": 3.04, "Hf": 4.85, "In": 3.34, "O": -2.23}}, "run_times": ["r²SCAN+rVV10 relaxation, perturbation theory with a field and Allen–Feldman sums in our DFT code (98 atoms): 681 s on 16 vCPUs (AMD EPYC)."]}